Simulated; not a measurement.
{"formula": "LiTl3Mo2O8", "space_group": "P6_3mc", "property": "band gap under pressure", "method": {"name": "r²SCAN, from cells of slightly less and more volume with the shape and atoms relaxed, at 0 K", "program": "dft", "known_error": "In our tests of r²SCAN on nine mostly stiff crystals without moments, the gap's dE/d ln V was on average 1.0 eV from the measured one and its dE/dP 7 meV per GPa, though a soft crystal's error per GPa can be many times that."}, "notes": ["The slopes leave out spin–orbit coupling, which can change them.", "The remaining notes are on the crystal's structure and ground state.", "In a wide-gap oxide of Ti, V, Nb, Ta, Mo or W, the gap in r²SCAN is typically 0 to 15% below the measured edge of absorption, by our tests.", "With spin–orbit coupling a gap in r²SCAN is usually too narrow, so it needn't be nearer the real one than the gap without."], "structure": {"cell": {"a": 6.007, "c": 15.779}, "sites": [["Li", "2b", "1/3", "2/3", 0], ["Tl", "2a", 0, 0, 0.1021], ["Tl", "2a", 0, 0, 0.3575], ["Tl", "2b", "1/3", "2/3", 0.199], ["Mo", "2b", "1/3", "2/3", 0.5023], ["Mo", "2b", "1/3", "2/3", 0.7724], ["O", "2b", "1/3", "2/3", 0.391], ["O", "2b", "1/3", "2/3", 0.8824], ["O", "6c", 0.1711, 0.8289, 0.7366], ["O", "6c", 0.4932, 0.5068, 0.5421]], "relaxed_in": "r²SCAN", "starting_structure": "a measured one from the Crystallography Open Database"}, "values": {"gap_slope_with_pressure_meV_per_GPa": -107, "gap_slope_with_log_volume_eV": 3.74, "least_direct_gap_slope_with_log_volume_eV": 4.15, "hydrostatic_bulk_modulus_GPa": 34.9}, "ground_state": {"method": "r²SCAN", "program": "dft", "energy_above_hull_meV_per_atom": 0, "band_gap_eV": 3.97, "band_gap_with_spin_orbit_eV": 3.82, "magnetic_order": "none"}, "notes_on_the_results": {"notes": ["With 2% less and more volume (steps of 0.02 in ln V), and the shape and atoms relaxed, the pressure changes by +0.75 and −0.65 GPa, which is a bulk modulus of 34.9 GPa. Each 1% of volume changes a by 0.24% and c by 0.53%.", "The r²SCAN gap changes by −80 meV when squeezed and by +70 meV when stretched, so dE/d ln V is 3.74 eV and dE/dP is −107.2 meV per GPa.", "The least direct gap changes by −87 meV when squeezed and by +79 meV when stretched, so its dE/d ln V is 4.15 eV and its dE/dP is −118.7 meV per GPa."]}, "run_times": {"this_property": ["r²SCAN relaxation in a fixed cell, 5 runs (28 atoms, 108 k-points): from 18 s (2 steps) to 45 s (7 steps) on 16 vCPUs (AMD EPYC), summing to 2.7 min.", "r²SCAN single point with band energies, 3 runs (28 atoms, 32 k-points, bands at 23 k-points): 12 to 14 s each on 16 vCPUs (AMD EPYC), summing to 38 s.", "Together these used 54 vCPU-minutes."]}}